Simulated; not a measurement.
{"formula": "Ca4Ag3Si", "space_group": "R-3m", "property": "orbital make-up of the electronic states", "method": {"name": "r²SCAN, with Löwdin's projections of the states", "program": "our DFT code", "known_error": "In our tests on 61 crystals, our DFT code and VASP agreed within 0.05 eV on a centre and 1 point on a share nine times in ten, but another choice of orbitals often changes a share by 10 to 60% of itself, and typically moves a centre by 0.1 eV, or by 0.3 for an early metal's d and 0.7 for a metal's p."}, "notes": ["Our DFT code projects the states on free atoms' orbitals, made orthogonal by Löwdin's method, and our own script averages over energy, so counts and shares are approximate.", "A shell's centre is the mean energy of the middle 80% of its filled states, over all its element's atoms, and its marks are the means around their 10% and 90% points. Its count includes its share of the bonds, so a formally empty shell has one too.", "Energies are from the Fermi level, and states are counted down to −12 eV, or −17 for Si 3p. A shell may have gaps between its marks, so its centre is a mean and needn't be a level. Weight in a distant band can pull a mark far out, and the centre too.", "Densities of states are of both spins, and are converged to about 5%, except beside narrow peaks and in dips. Those at the Fermi level are averaged over about 0.1 eV, so beside a steep edge they take in its tail.", "The rest of the states lies in shells that aren't named, such as most elements' outer s, or in no orbital, as between the atoms. Most metals' empty p shells aren't projected on, so their neighbours' counts and shares take in part of that weight.", "The empty d shell of Ca is projected on for the shares, and not for the counts.", "The d shell of Ca is wide enough to take in part of the neighbours' states, so its weight at the Fermi level can be too high."], "structure": {"cell": {"a": 5.145, "c": 25.596}, "sites": [["Ca", "6c", 0, 0, 0.1282], ["Ca", "6c", 0, 0, 0.3783], ["Ag", "3a", 0, 0, 0], ["Ag", "6c", 0, 0, 0.2555], ["Si", "3b", 0, 0, 0.5]], "relaxed_in": "r²SCAN", "starting_structure": "a calculated one from the Alexandria database"}, "values": {"filled_shells": {"Ag 4d": {"electrons_per_atom": 9.9, "centre_eV": -5.08, "lower_mark_eV": -5.3, "upper_mark_eV": -4.7}, "Si 3p": {"electrons_per_atom": 4.2, "centre_eV": -1.63, "lower_mark_eV": -3.5, "upper_mark_eV": -0.8}}, "states_at_the_fermi_level_per_eV_per_atom": 0.44, "mean_states_per_eV_per_atom_in_ranges_from_the_fermi_level": {"−1.5 to 0 eV": 0.46, "−0.3 to 0 eV": 0.34, "0 to 0.3 eV": 0.5, "0 to 1.5 eV": 0.5}, "shares_at_the_fermi_level_percent": {"Ca 3d": 51, "Si 3p": 8, "Ag 4d": 2, "the rest": 39}, "states_at_the_fermi_level_per_eV_per_atom_of_its_element": {"Ca 3d": 0.45, "Ag 4d": 0.025, "Si 3p": 0.27}}, "ground_state": {"method": "r²SCAN", "program": "our DFT code", "energy_above_hull_meV_per_atom": 39, "magnetic_order": "none"}, "notes_on_the_results": {"notes": ["Within 1.5 eV of the Fermi level the density of states, per eV and atom and averaged over about 0.1 eV, is highest (0.93) at −1.25 eV. It stays above half of that from −1.48 to −0.83 eV. Within 1.5 eV of the Fermi level it is lowest (0.21) at −0.45 eV."]}, "run_times": {"this_property": ["Our DFT code, r²SCAN single point with density of states, 2 runs (8 atoms, 8×8×8 k-mesh, 15×15×15 k-mesh for the density of states): 19 to 25 s each on 16 vCPUs (AMD EPYC).", "Of these, the runs added for the analysis of the shells (methods run: r²SCAN) used 6.7 vCPU-minutes.", "Of these, the runs added for the analysis of the Fermi level (methods run: r²SCAN) used 5.1 vCPU-minutes.", "A calculation may also rest on runs that weren't added for it."]}}